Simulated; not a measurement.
{"formula": "Mg3Ni", "space_group": "P4_2/mnm", "property": "plasma frequency and Fermi velocity", "method": {"name": "r²SCAN", "program": "The DFT code and BoltzTraP2 26.3.1", "known_error": "In our tests on 28 metals, its plasma frequencies missed the measured ones by 13% in the median and were mostly too high, most of all in the magnets Fe and FeSn, at 1.7 and 2.6 times the measured."}, "notes": ["BoltzTraP2 interpolated the bands from 448 irreducible k-points. The sums over the Fermi surface are at 300 K, without spin–orbit coupling. The plasma frequency is Drude's, unscreened. All electrons are taken to have one mean free path λ, which isn't calculated. Correlations that make electrons heavier are left out."], "structure": {"cell": {"a": 6.688, "c": 6.995}, "sites": [["Mg", "4c", 0, 0.5, 0], ["Mg", "8j", 0.1658, 0.1658, 0.2473], ["Ni", "4f", 0.3738, 0.3738, 0]], "relaxed_in": "r²SCAN", "starting_structure": "a calculated one from the Alexandria database"}, "values": {"plasma_frequency_eV": 4.13, "rms_fermi_velocity_1e5_m_per_s": 4.79, "resistivity_times_mean_free_path_1e-16_ohm_m2": 15.3, "lowest_plasma_frequency_eV": 3.79, "highest_plasma_frequency_eV": 4.29, "resistivity_times_mean_free_path_along_best_axis_1e-16_ohm_m2": 14.1, "resistivity_times_mean_free_path_along_worst_axis_1e-16_ohm_m2": 18.6}, "ground_state": {"method": "r²SCAN", "program": "dft", "energy_above_hull_meV_per_atom": 36, "magnetic_order": "none"}, "notes_on_the_results": {"notes": ["The plasma frequency is 4.29 eV in the ab plane and 3.79 along c, with a root mean square of 4.13. On their own k-mesh, these sums have 0.56 states per eV and atom at the Fermi level.", "The resistivity times λ is 14.1 × 10⁻¹⁶ Ω m² in the ab plane and 18.6 along c, with a harmonic mean of 15.3."]}, "run_times": {"this_property": ["r²SCAN single point with band energies, 7 runs (16 atoms, 150 k-points): from 8 s (bands at 36 k-points) to 25 s (bands at 448 k-points) on 16 vCPUs (AMD EPYC), summing to 2.1 min.", "BoltzTraP2, band interpolation and Boltzmann transport, 4 runs (16 atoms, 7 bands): from 4 s (80 irreducible k-points) to 5 s (448 irreducible k-points) on 4 vCPUs (Intel Xeon), summing to 18 s.", "Together these used 35 vCPU-minutes."]}}